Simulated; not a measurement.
{"formula": "Ag2HgSnTe2S2", "space_group": "C2", "property": "band gap", "method": {"name": "HSE06, without phonons or spin–orbit coupling, but for the values that name the coupling", "program": "dft", "known_error": "In our tests on 80 compounds of Cu or Ag, HSE06 missed the measured gap by 0.35 eV on average, and was usually too narrow."}, "notes": ["The change that spin–orbit coupling makes to the gap is from HSE06 made self-consistent with it.", "The remaining notes are on the crystal's structure and ground state.", "The ground state's two gaps alone don't show whether spin–orbit coupling has inverted the bands."], "structure": {"cell": {"a": 13.695, "b": 6.025, "c": 6.037, "beta": 115.1}, "sites": [["Ag", "4c", 0.247, 0, 0.3164], ["Hg", "2a", 0, 0.5451, 0], ["Sn", "2b", 0, 0.0584, 0.5], ["Te", "4c", 0.1405, 0.7852, 0.8666], ["S", "4c", 0.1143, 0.2687, 0.3588]], "relaxed_in": "r²SCAN+rVV10", "starting_structure": "a calculated one from the Open Quantum Materials Database"}, "values": {"band_gap_eV": 0.65, "gap_type": "direct", "valence_top_at": "Γ", "conduction_bottom_at": "Γ", "least_direct_gap_eV": 0.65, "band_gap_with_spin_orbit_eV": 0.55, "gap_type_with_spin_orbit": "indirect, but nearly direct", "least_direct_gap_with_spin_orbit_eV": 0.56}, "ground_state": {"method": "r²SCAN+rVV10", "program": "dft", "energy_above_hull_meV_per_atom": 59, "band_gap_eV": 0.22, "band_gap_with_spin_orbit_eV": 0.15, "magnetic_order": "none"}, "run_times": {"this_property": ["HSE06 single point with band energies, 6 runs (8 atoms): from 16 s (32 k-points, bands at 1 k-point) to 39 s (75 k-points, bands at 2 k-points) on 16 vCPUs, summing to 2.9 min.", "HSE06 single point, 3 runs (8 atoms): from 28 s (32 k-points) to 79 s (75 k-points) on 16 vCPUs, summing to 2.6 min.", "HSE06+SOC single point with band energies, 4 runs (8 atoms, 48 k-points): from 3.2 min (bands at 2 k-points) to 7.5 min (bands at 11 k-points) on 32 vCPUs, summing to 22 min.", "Together these used 13 vCPU-hours."]}}